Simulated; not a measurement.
{"series": "Responses to fields and strains: Al0.67Sc0.33N with n B on cation sites, in a cell of 48 formula units, stress-free", "what_changes": "the number n", "about": "These values are gathered from the members' own records, and the series may have further members that aren't given here. A pair of members is compared in the methods that have both. The methods disagree on it if two put it in opposite orders, each by more than any stated margin, and it's otherwise too close to tell if one is within that margin. Signs are counted likewise. A percentage is null where the mean size is within the margin. Agreement between methods doesn't show that they're right.", "quantities": [{"quantity": "the wurtzite phase's static permittivity along c", "methods_and_checks": ["DFT, for one domain at 0 K, from structures that the learned potential PET-MAD proposed. Each functional has its own relaxations. Against measurements, the static permittivity of stress-free cells in r²SCAN+rVV10 had errors of −35 to +15% (9 values) in AlN and its alloys."], "members": [{"member": "n = 0 (Al32Sc16N48)", "r²SCAN+rVV10": 12.93, "r²SCAN": 12.89, "PBEsol": 13.91, "LDA": 13.76, "HSE06": 12.78}, {"member": "n = 1 (Al31Sc16BN48)", "r²SCAN+rVV10": 13.72, "r²SCAN": 13.73, "PBEsol": 14.8, "LDA": 14.6, "HSE06": 13.6}, {"member": "n = 2 (Al30Sc16B2N48)", "r²SCAN+rVV10": 14.71, "r²SCAN": 14.81, "PBEsol": 15.92, "LDA": 15.58, "HSE06": 14.7}, {"member": "n = 4 (Al28Sc16B4N48)", "r²SCAN+rVV10": 16.86, "r²SCAN": 16.48, "PBEsol": 18.36, "LDA": 18.36, "HSE06": 16.04}, {"member": "n = 6 (Al26Sc16B6N48)", "r²SCAN+rVV10": 16.5, "r²SCAN": 16.46, "PBEsol": 18.17, "LDA": 17.91, "HSE06": 16.21}, {"member": "n = 8 (Al24Sc16B8N48)", "r²SCAN+rVV10": 16.51, "r²SCAN": 16.55, "PBEsol": 18.04, "LDA": 17.72, "HSE06": 16.23}], "agreement": {"margin": 0.05, "all methods": {"on_each_member's_sign": {"agree": 6, "disagree": 0}, "on_each_pair's_order": {"agree": 12, "disagree": 3}}, "r²SCAN against r²SCAN+rVV10": {"on_each_member's_sign": {"agree": 6, "disagree": 0}, "on_each_pair's_order": {"agree": 12, "disagree": 1, "too_close_to_tell": 2}, "mean_difference": -0.0517, "mean_absolute_difference_as_percent_of_the_mean_size": 0.7, "mean_absolute_difference_in_changes_between_members_as_percent_of_their_mean_size": 9.0}, "PBEsol against r²SCAN+rVV10": {"on_each_member's_sign": {"agree": 6, "disagree": 0}, "on_each_pair's_order": {"agree": 14, "disagree": 0, "too_close_to_tell": 1}, "mean_difference": 1.33, "mean_absolute_difference_as_percent_of_the_mean_size": 8.7, "mean_absolute_difference_in_changes_between_members_as_percent_of_their_mean_size": 17.1}, "LDA against r²SCAN+rVV10": {"on_each_member's_sign": {"agree": 6, "disagree": 0}, "on_each_pair's_order": {"agree": 14, "disagree": 0, "too_close_to_tell": 1}, "mean_difference": 1.12, "mean_absolute_difference_as_percent_of_the_mean_size": 7.3, "mean_absolute_difference_in_changes_between_members_as_percent_of_their_mean_size": 17.8}, "HSE06 against r²SCAN+rVV10": {"on_each_member's_sign": {"agree": 6, "disagree": 0}, "on_each_pair's_order": {"agree": 12, "disagree": 2, "too_close_to_tell": 1}, "mean_difference": -0.278, "mean_absolute_difference_as_percent_of_the_mean_size": 1.8, "mean_absolute_difference_in_changes_between_members_as_percent_of_their_mean_size": 15.7}}}, {"quantity": "the wurtzite phase's e33, in C/m²", "methods_and_checks": ["DFT, for one domain at 0 K, from structures that the learned potential PET-MAD proposed. Each functional has its own relaxations. Against measurements, the constants e of stress-free cells in r²SCAN+rVV10 had errors of −13 to +24% (14 values) in AlN and its alloys."], "members": [{"member": "n = 0 (Al32Sc16N48)", "r²SCAN+rVV10": 2.52, "r²SCAN": 2.41, "PBEsol": 2.69, "LDA": 2.85, "HSE06": 2.53}, {"member": "n = 1 (Al31Sc16BN48)", "r²SCAN+rVV10": 2.67, "r²SCAN": 2.59, "PBEsol": 2.84, "LDA": 2.99, "HSE06": 2.7}, {"member": "n = 2 (Al30Sc16B2N48)", "r²SCAN+rVV10": 2.83, "r²SCAN": 2.77, "PBEsol": 3.0, "LDA": 3.13, "HSE06": 2.84}, {"member": "n = 4 (Al28Sc16B4N48)", "r²SCAN+rVV10": 2.15, "r²SCAN": 2.04, "PBEsol": 2.34, "LDA": 2.56, "HSE06": 2.17}, {"member": "n = 6 (Al26Sc16B6N48)", "r²SCAN+rVV10": 2.37, "r²SCAN": 2.22, "PBEsol": 2.58, "LDA": 2.86, "HSE06": 2.32}, {"member": "n = 8 (Al24Sc16B8N48)", "r²SCAN+rVV10": 2.5, "r²SCAN": 2.37, "PBEsol": 2.71, "LDA": 2.87, "HSE06": 2.49}], "agreement": {"margin": 0.015, "all methods": {"on_each_member's_sign": {"agree": 6, "disagree": 0}, "on_each_pair's_order": {"agree": 12, "disagree": 1, "too_close_to_tell": 2}}, "r²SCAN against r²SCAN+rVV10": {"on_each_member's_sign": {"agree": 6, "disagree": 0}, "on_each_pair's_order": {"agree": 15, "disagree": 0}, "mean_difference": -0.107, "mean_absolute_difference_as_percent_of_the_mean_size": 4.3, "mean_absolute_difference_in_changes_between_members_as_percent_of_their_mean_size": 13.9}, "PBEsol against r²SCAN+rVV10": {"on_each_member's_sign": {"agree": 6, "disagree": 0}, "on_each_pair's_order": {"agree": 14, "disagree": 1}, "mean_difference": 0.187, "mean_absolute_difference_as_percent_of_the_mean_size": 7.4, "mean_absolute_difference_in_changes_between_members_as_percent_of_their_mean_size": 7.9}, "LDA against r²SCAN+rVV10": {"on_each_member's_sign": {"agree": 6, "disagree": 0}, "on_each_pair's_order": {"agree": 12, "disagree": 1, "too_close_to_tell": 2}, "mean_difference": 0.37, "mean_absolute_difference_as_percent_of_the_mean_size": 14.8, "mean_absolute_difference_in_changes_between_members_as_percent_of_their_mean_size": 29.2}, "HSE06 against r²SCAN+rVV10": {"on_each_member's_sign": {"agree": 6, "disagree": 0}, "on_each_pair's_order": {"agree": 15, "disagree": 0}, "mean_difference": 0.00167, "mean_absolute_difference_as_percent_of_the_mean_size": 0.9, "mean_absolute_difference_in_changes_between_members_as_percent_of_their_mean_size": 11.3}}}, {"quantity": "the wurtzite phase's d33 with its plane clamped, in pm/V", "methods_and_checks": ["DFT, for one domain at 0 K, from structures that the learned potential PET-MAD proposed. Each functional has its own relaxations. Against measurements, the constants d of stress-free cells in r²SCAN+rVV10 had errors of −22 to +28% (9 values) in AlN and its alloys."], "members": [{"member": "n = 0 (Al32Sc16N48)", "r²SCAN+rVV10": 12.06, "r²SCAN": 11.32, "PBEsol": 14.52, "LDA": 15.29, "HSE06": 12.17}, {"member": "n = 1 (Al31Sc16BN48)", "r²SCAN+rVV10": 12.86, "r²SCAN": 12.29, "PBEsol": 15.44, "LDA": 15.95, "HSE06": 13.14}, {"member": "n = 2 (Al30Sc16B2N48)", "r²SCAN+rVV10": 13.7, "r²SCAN": 13.32, "PBEsol": 16.41, "LDA": 16.63, "HSE06": 13.89}, {"member": "n = 4 (Al28Sc16B4N48)", "r²SCAN+rVV10": 10.96, "r²SCAN": 10.37, "PBEsol": 13.7, "LDA": 14.46, "HSE06": 11.23}, {"member": "n = 6 (Al26Sc16B6N48)", "r²SCAN+rVV10": 13.02, "r²SCAN": 11.97, "PBEsol": 16.34, "LDA": 17.79, "HSE06": 12.89}, {"member": "n = 8 (Al24Sc16B8N48)", "r²SCAN+rVV10": 12.19, "r²SCAN": 11.47, "PBEsol": 14.79, "LDA": 15.34, "HSE06": 12.14}], "agreement": {"margin": 0.05, "all methods": {"on_each_member's_sign": {"agree": 6, "disagree": 0}, "on_each_pair's_order": {"agree": 12, "disagree": 2, "too_close_to_tell": 1}}, "r²SCAN against r²SCAN+rVV10": {"on_each_member's_sign": {"agree": 6, "disagree": 0}, "on_each_pair's_order": {"agree": 14, "disagree": 1}, "mean_difference": -0.675, "mean_absolute_difference_as_percent_of_the_mean_size": 5.4, "mean_absolute_difference_in_changes_between_members_as_percent_of_their_mean_size": 23.1}, "PBEsol against r²SCAN+rVV10": {"on_each_member's_sign": {"agree": 6, "disagree": 0}, "on_each_pair's_order": {"agree": 15, "disagree": 0}, "mean_difference": 2.73, "mean_absolute_difference_as_percent_of_the_mean_size": 21.9, "mean_absolute_difference_in_changes_between_members_as_percent_of_their_mean_size": 28.3}, "LDA against r²SCAN+rVV10": {"on_each_member's_sign": {"agree": 6, "disagree": 0}, "on_each_pair's_order": {"agree": 13, "disagree": 1, "too_close_to_tell": 1}, "mean_difference": 3.44, "mean_absolute_difference_as_percent_of_the_mean_size": 27.6, "mean_absolute_difference_in_changes_between_members_as_percent_of_their_mean_size": 60.9}, "HSE06 against r²SCAN+rVV10": {"on_each_member's_sign": {"agree": 6, "disagree": 0}, "on_each_pair's_order": {"agree": 13, "disagree": 1, "too_close_to_tell": 1}, "mean_difference": 0.112, "mean_absolute_difference_as_percent_of_the_mean_size": 1.4, "mean_absolute_difference_in_changes_between_members_as_percent_of_their_mean_size": 17.9}}}, {"quantity": "the wurtzite phase's thickness coupling kt², in %", "methods_and_checks": ["DFT, for one domain at 0 K, from structures that the learned potential PET-MAD proposed. Each functional has its own relaxations. Against measurements, the coupling of stress-free cells in r²SCAN+rVV10 had errors of −4 to +94% (7 values) in AlN and its alloys."], "members": [{"member": "n = 0 (Al32Sc16N48)", "r²SCAN+rVV10": 21.0, "r²SCAN": 19.3, "PBEsol": 24.0, "LDA": 26.4, "HSE06": 21.4}, {"member": "n = 1 (Al31Sc16BN48)", "r²SCAN+rVV10": 22.1, "r²SCAN": 20.7, "PBEsol": 25.1, "LDA": 27.0, "HSE06": 22.8}, {"member": "n = 2 (Al30Sc16B2N48)", "r²SCAN+rVV10": 23.0, "r²SCAN": 22.0, "PBEsol": 25.9, "LDA": 27.4, "HSE06": 23.3}, {"member": "n = 4 (Al28Sc16B4N48)", "r²SCAN+rVV10": 13.6, "r²SCAN": 12.7, "PBEsol": 16.5, "LDA": 18.6, "HSE06": 14.6}, {"member": "n = 6 (Al26Sc16B6N48)", "r²SCAN+rVV10": 17.5, "r²SCAN": 15.4, "PBEsol": 20.8, "LDA": 24.3, "HSE06": 17.3}, {"member": "n = 8 (Al24Sc16B8N48)", "r²SCAN+rVV10": 17.2, "r²SCAN": 15.7, "PBEsol": 20.0, "LDA": 21.9, "HSE06": 17.4}], "agreement": {"margin": 0.15, "all methods": {"on_each_member's_sign": {"agree": 6, "disagree": 0}, "on_each_pair's_order": {"agree": 14, "disagree": 1}}, "r²SCAN against r²SCAN+rVV10": {"on_each_member's_sign": {"agree": 6, "disagree": 0}, "on_each_pair's_order": {"agree": 14, "disagree": 1}, "mean_difference": -1.43, "mean_absolute_difference_as_percent_of_the_mean_size": 7.5, "mean_absolute_difference_in_changes_between_members_as_percent_of_their_mean_size": 12.6}, "PBEsol against r²SCAN+rVV10": {"on_each_member's_sign": {"agree": 6, "disagree": 0}, "on_each_pair's_order": {"agree": 15, "disagree": 0}, "mean_difference": 2.98, "mean_absolute_difference_as_percent_of_the_mean_size": 15.6, "mean_absolute_difference_in_changes_between_members_as_percent_of_their_mean_size": 4.4}, "LDA against r²SCAN+rVV10": {"on_each_member's_sign": {"agree": 6, "disagree": 0}, "on_each_pair's_order": {"agree": 15, "disagree": 0}, "mean_difference": 5.2, "mean_absolute_difference_as_percent_of_the_mean_size": 27.3, "mean_absolute_difference_in_changes_between_members_as_percent_of_their_mean_size": 21.8}, "HSE06 against r²SCAN+rVV10": {"on_each_member's_sign": {"agree": 6, "disagree": 0}, "on_each_pair's_order": {"agree": 14, "disagree": 0, "too_close_to_tell": 1}, "mean_difference": 0.4, "mean_absolute_difference_as_percent_of_the_mean_size": 2.4, "mean_absolute_difference_in_changes_between_members_as_percent_of_their_mean_size": 11.7}}}, {"quantity": "the wurtzite phase's C33, in GPa", "methods_and_checks": ["DFT, for one domain at 0 K, from structures that the learned potential PET-MAD proposed. Each functional has its own relaxations. Against measurements, the stiffness of stress-free cells in r²SCAN+rVV10 had errors of −16 to +14% (19 values) in AlN and its alloys."], "members": [{"member": "n = 0 (Al32Sc16N48)", "r²SCAN+rVV10": 209.0, "r²SCAN": 213.0, "PBEsol": 185.0, "LDA": 187.0, "HSE06": 208.0}, {"member": "n = 1 (Al31Sc16BN48)", "r²SCAN+rVV10": 208.0, "r²SCAN": 210.0, "PBEsol": 184.0, "LDA": 188.0, "HSE06": 205.0}, {"member": "n = 2 (Al30Sc16B2N48)", "r²SCAN+rVV10": 207.0, "r²SCAN": 208.0, "PBEsol": 183.0, "LDA": 188.0, "HSE06": 204.0}, {"member": "n = 4 (Al28Sc16B4N48)", "r²SCAN+rVV10": 196.0, "r²SCAN": 197.0, "PBEsol": 171.0, "LDA": 177.0, "HSE06": 193.0}, {"member": "n = 6 (Al26Sc16B6N48)", "r²SCAN+rVV10": 182.0, "r²SCAN": 185.0, "PBEsol": 158.0, "LDA": 161.0, "HSE06": 180.0}, {"member": "n = 8 (Al24Sc16B8N48)", "r²SCAN+rVV10": 205.0, "r²SCAN": 207.0, "PBEsol": 183.0, "LDA": 187.0, "HSE06": 205.0}], "agreement": {"margin": 1.5, "all methods": {"on_each_member's_sign": {"agree": 6, "disagree": 0}, "on_each_pair's_order": {"agree": 9, "disagree": 0, "too_close_to_tell": 6}}, "r²SCAN against r²SCAN+rVV10": {"on_each_member's_sign": {"agree": 6, "disagree": 0}, "on_each_pair's_order": {"agree": 12, "disagree": 0, "too_close_to_tell": 3}, "mean_difference": 2.17, "mean_absolute_difference_as_percent_of_the_mean_size": 1.1, "mean_absolute_difference_in_changes_between_members_as_percent_of_their_mean_size": 12.1}, "PBEsol against r²SCAN+rVV10": {"on_each_member's_sign": {"agree": 6, "disagree": 0}, "on_each_pair's_order": {"agree": 11, "disagree": 0, "too_close_to_tell": 4}, "mean_difference": -23.8, "mean_absolute_difference_as_percent_of_the_mean_size": 11.8, "mean_absolute_difference_in_changes_between_members_as_percent_of_their_mean_size": 8.7}, "LDA against r²SCAN+rVV10": {"on_each_member's_sign": {"agree": 6, "disagree": 0}, "on_each_pair's_order": {"agree": 9, "disagree": 0, "too_close_to_tell": 6}, "mean_difference": -19.8, "mean_absolute_difference_as_percent_of_the_mean_size": 9.9, "mean_absolute_difference_in_changes_between_members_as_percent_of_their_mean_size": 15.6}, "HSE06 against r²SCAN+rVV10": {"on_each_member's_sign": {"agree": 6, "disagree": 0}, "on_each_pair's_order": {"agree": 11, "disagree": 0, "too_close_to_tell": 4}, "mean_difference": -2.0, "mean_absolute_difference_as_percent_of_the_mean_size": 1.0, "mean_absolute_difference_in_changes_between_members_as_percent_of_their_mean_size": 12.7}}}]}